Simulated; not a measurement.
{"formula": "Al2Si4O11", "space_group": "P-1", "property": "Seebeck coefficient against doping and temperature", "of": {"carriers": "holes"}, "method": {"name": "Boltzmann equation at a constant relaxation time, on r²SCAN's bands with spin–orbit coupling and without rVV10", "program": "The DFT code and BoltzTraP2 26.3.1", "known_error": "In our only tests with gaps over 1 eV in r²SCAN, on three oxides and TiCoSb, whose gaps reach 2.2 eV, it fell short of all 14 measured coefficients, typically by a third. Our checks add no k-points between the lines that a note describes, so a value can occasionally be off by several times what they show, above all where many bands cross near an edge, as in a supercell."}, "notes": ["Each mass is that of one parabolic band with as many holes and the same conductivity or Seebeck coefficient.", "While one sign of carrier conducts, the coefficient depends on how the relaxation time changes with energy, and not on its length. The second set of values has scattering in proportion to the density of states, which in doped crystals missed measurements by more, nearly always falling short, and sometimes had the wrong sign.", "The highest power factor is sought among the dopings of 10¹⁷ to 10²¹ per cm³ that give the coefficient the carriers' own sign, and leave the Fermi level within 0.5 eV of the gap.", "Doping only moves the Fermi level in the static crystal's bands, which is crude at 10²¹ per cm³. Phonon drag and polarons are left out, and whether the crystal can be so doped or so heated isn't calculated.", "The remaining notes are on the crystal's structure and ground state.", "The gap in r²SCAN+rVV10 is typically 20 to 30% too narrow, by our tests."], "caution": "Some of these results are doubtful; see the notes after them.", "values": {"net_doping_per_cm3": [1e+18, 1e+19, 1e+20, 1e+21], "seebeck_coefficient_microvolt_per_K": {"300 K": [690, 492, 294, 105], "600 K": [743, 544, 346, 143], "900 K": [760, 562, 363, 158]}, "seebeck_coefficient_with_scattering_by_density_of_states_microvolt_per_K": {"300 K": [656, 458, 259, 57], "600 K": [712, 513, 314, 109], "900 K": [736, 538, 339, 133]}, "seebeck_coefficient_by_axis_microvolt_per_K": {"best conducting": {"300 K": [692, 494, 296, 107], "600 K": [744, 545, 347, 144], "900 K": [761, 563, 364, 158]}, "second": {"300 K": [687, 488, 291, 101], "600 K": [740, 541, 342, 140], "900 K": [758, 560, 361, 155]}, "third": {"300 K": [646, 448, 253, 84], "600 K": [726, 527, 329, 132], "900 K": [752, 553, 354, 151]}}, "conductivity_over_relaxation_time_1e18_per_ohm_m_s": {"300 K": [0.0041, 0.041, 0.4, 3.0], "600 K": [0.002, 0.02, 0.2, 1.6], "900 K": [0.0012, 0.012, 0.12, 1.0]}, "conductivity_over_relaxation_time_by_axis_1e18_per_ohm_m_s": {"best conducting": {"300 K": [0.0088, 0.088, 0.86, 6.6], "600 K": [0.0044, 0.044, 0.43, 3.5], "900 K": [0.0027, 0.027, 0.27, 2.3]}, "second": {"300 K": [0.0033, 0.033, 0.32, 2.4], "600 K": [0.0016, 0.016, 0.15, 1.2], "900 K": [0.00097, 0.0097, 0.095, 0.8]}, "third": {"300 K": [7.6e-05, 0.00075, 0.007, 0.04], "600 K": [2.9e-05, 0.00029, 0.0028, 0.022], "900 K": [1.7e-05, 0.00017, 0.0017, 0.014]}}, "fermi_level_below_the_valence_band_top_eV": {"300 K": [-0.16, -0.1, -0.04, 0.04], "600 K": [-0.38, -0.26, -0.14, -0.01], "900 K": [-0.61, -0.43, -0.25, -0.06]}, "conductivity_mass_in_electron_masses": {"300 K": [6.9, 6.9, 7.1, 9.4], "600 K": [14, 14, 14, 18], "900 K": [23, 23, 23, 27]}, "seebeck_mass_in_electron_masses": {"300 K": [4.6, 4.6, 4.5, 3.8], "600 K": [3.4, 3.4, 3.4, 2.9], "900 K": [2.6, 2.6, 2.6, 2.2]}, "highest_power_factor_over_relaxation_time_1e10_W_per_m_K2_s": {"300 K": 4.6, "600 K": 3.8, "900 K": 2.8}, "doping_at_that_power_factor_per_cm3": {"300 K": 4e+20, "600 K": 5e+20, "900 K": 6e+20}, "seebeck_coefficient_at_that_power_factor_microvolt_per_K": {"300 K": 188, "600 K": 202, "900 K": 204}, "gap_of_these_bands_eV": 4.96}, "structure": {"cell": {"a": 5.182, "b": 5.189, "c": 9.364, "alpha": 85.86, "beta": 79.27, "gamma": 61.36}, "sites": [["Al", "2i", 0.1879, 0.1873, -0.0002], ["Si", "2i", 0.2324, 0.5103, 0.7021], ["Si", "2i", 0.4129, 0.137, 0.2993], ["O", "1a", 0, 0, 0], ["O", "2i", 0.0613, 0.2812, 0.3687], ["O", "2i", 0.1163, 0.4895, 0.8749], ["O", "2i", 0.3998, 0.1813, 0.6319], ["O", "2i", 0.461, 0.6432, 0.6755], ["O", "2i", 0.449, 0.0757, 0.1259]], "relaxed_in": "r²SCAN+rVV10", "starting_structure": "a measured one from the Crystallography Open Database"}, "ground_state": {"method": "r²SCAN+rVV10", "program": "dft", "energy_above_hull_meV_per_atom": 56, "magnetic_order": "none"}, "notes_on_the_results": {"notes": ["The holes are so heavy that they may hop rather than move in bands, which the calculation assumes.", "The bands have a gap of 4.96 eV, against a gap of 4.96 eV without spin–orbit coupling. Without spin–orbit coupling the ground state has a narrower gap, of 4.84 eV, but these bands' own was kept.", "Within 0.3 eV of their top, the valence bands have maxima at Γ (one valley) and at the zone-boundary point k = (0.5, 0.5, 0.5) (one valley, 0.08 eV lower). Here k is in the reciprocal axes of the conventional cell. Valleys with a barrier of under 15 meV between them count as one. Where two bands cross, the interpolation can make the crossing look like a valley.", "The sums count the calculated bands' states within 1.2 eV of the band edges, with BoltzTraP2's limit on the Fermi function's argument (fd._FD_XMAX) set to 60. For the second set, our script finds the mean squared velocity at each energy in bins of 0.005 meV, on up to eight randomly shifted k-meshes.", "BoltzTraP2 interpolated the bands from 681 k-points that symmetry leaves distinct, and misses further points near the edges by about 1 meV. The crystal's lattice planes lie up to 9.2 Å apart, so each k-point near a band edge was put on a line of 16 across the zone, at right angles to those planes. As a check, the sums were repeated with lines of half as many, and with a Fourier series that is smoother from one line to the next, each time with other random shifts. That changes the given tables of Seebeck coefficients and conductivities by 1% or less, with a coefficient's size taken as at least 86 μV/K and at most 500.", "The values without an axis are for grains of all orientations side by side. In so low a symmetry the axes are the conductivity's principal ones, which are found anew at each doping and temperature. It can conduct under 5% as well along the third as it does at best, so the coefficient there is of little use."]}, "run_times": {"this_property": ["r²SCAN single point (17 atoms, 60 k-points): 8 s on 4 vCPUs (AMD EPYC).", "r²SCAN single point (17 atoms, 196 k-points): 7 s on 16 vCPUs (AMD EPYC).", "r²SCAN single point with band energies (17 atoms, 60 k-points, bands at 132 k-points): 7 s on 16 vCPUs (AMD EPYC).", "r²SCAN single point with band energies (17 atoms, 60 k-points, bands at 7 k-points): 7 s on 4 vCPUs (AMD EPYC).", "r²SCAN+SOC single point with band energies, 6 runs (17 atoms, 60 k-points): from 12 s (bands at 7 k-points) to 68 s (bands at 174 k-points) on 16 vCPUs, summing to 3.5 min.", "BoltzTraP2, band interpolation and Boltzmann transport, 3 runs (17 atoms, 4 bands): from 26 s (369 irreducible k-points) to 37 s (681 irreducible k-points) on 4 vCPUs (AMD EPYC), summing to 97 s.", "BoltzTraP2, band interpolation and search for valleys (17 atoms, 4 bands, 165 irreducible k-points): 4 s on 4 vCPUs (AMD EPYC).", "Together these used 67 vCPU-minutes."]}}